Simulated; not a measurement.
{"formula": "NiSbF5", "space_group": "P-1", "property": "Bader charges", "method": {"name": "r²SCAN+U (U = 2.4 eV on Ni), with Bader's analysis of the density", "program": "our DFT code", "known_error": "In our tests on over 100 crystals, our DFT code's and VASP's mean charges of an element differed by 0.01 e in the median, and by about 0.3 e at most, in perchlorates, where our DFT code's match a calculation with all the electrons."}, "notes": ["A Bader charge is not an oxidation state: in a salt it's usually smaller, and in an alloy it also counts how the atoms share the space.", "Our own script averages the atoms' charges, and gives any maximum of the density on a bond between two like atoms of a non-metal or metalloid to those atoms.", "The values leave out spin–orbit coupling.", "The remaining notes are on the crystal's structure and ground state.", "In our tests on five chlorides and bromides, the gap in r²SCAN with a U was up to 1.5 eV too narrow. We have tested no fluoride, whose gap may be several eV too narrow.", "r²SCAN+U can choose the wrong magnetic order, or give one to a crystal that really has none."], "values": {"mean_charges_e": {"Ni": 1.51, "Sb": 2.24, "F": -0.75}, "mean_basin_volumes_Å3": {"Ni": 9.0, "Sb": 18.7, "F": 13.8}}, "structure": {"cell": {"a": 5.121, "b": 5.781, "c": 7.293, "alpha": 76.47, "beta": 74.85, "gamma": 72.16}, "sites": [["Ni", "1a", 0, 0, 0], ["Ni", "1f", 0.5, 0, 0.5], ["Sb", "2i", 0.1061, 0.5872, 0.7159], ["F", "2i", 0.15, 0.6465, 0.1202], ["F", "2i", 0.1772, 0.165, 0.1373], ["F", "2i", 0.1977, 0.3227, 0.439], ["F", "2i", 0.2995, 0.9373, 0.7698], ["F", "2i", 0.2646, 0.8059, 0.462]], "relaxed_in": "r²SCAN+U (U = 2.4 eV on Ni)", "starting_structure": "a calculated one from the Alexandria database"}, "ground_state": {"method": "r²SCAN+U", "program": "our DFT code", "energy_above_hull_meV_per_atom": 85, "magnetic_order": "antiferromagnetic"}, "run_times": {"this_property": ["Our DFT code, r²SCAN+U single point with Bader charges (28 atoms, 120 k-points, spin-polarised): 71 s on 16 vCPUs (AMD EPYC)."]}}